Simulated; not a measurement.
{"reaction": "Ru(CO)4(CNMe) → Ru(CO)3(CNMe) + CO", "what": "Loss of CO from tetracarbonyl(methyl isocyanide)ruthenium as a neutral molecule, in the gas", "ligands": {"CO": "carbonyl", "CNMe": "methyl isocyanide"}, "about": "Each species is calculated as one uncharged molecule in vacuum, in its lowest form found, whatever its form in a real solid, liquid or vapour. Molecules are chosen to fill series, and some have never been made.", "series": ["Loss of CO from Ru(CO)4Z (Z neutral) as a neutral molecule, in the gas"], "method": {"program": "The DFT code, in Gaussian basis sets, with all electrons and scalar relativity (X2C).", "structures": "Shapes, conformers and spins were searched with the learned potential OrbMol-v2. The lowest few of each spin were then relaxed in PBE0-D3(BJ), which also gave the harmonic vibrations. That used x2c-TZVPPall on C and H, and the energies' basis on other atoms.", "energies": "Single points on those structures, each with a search for lower electronic states, in x2c-TZVPPall (quadruple zeta from K on) with added diffuse functions, and with no counterpoise correction. Open shells are unrestricted, and so is a singlet where that lowers it. Each species has the spin that is lowest in ωB97M-V, which is the main method. ωB97M(2) is a double hybrid. Its second-order term can fail badly for a partly filled d shell, above all in the first row.", "CCSD(T)": "On restricted Hartree–Fock orbitals, in x2c-TZVPPall, plus MP2's change on going to x2c-QZVPPall with added diffuse functions. Hf to Hg instead have cc-pwCVTZ-PP and cc-pwCVQZ-PP, with core potentials. The valence is correlated, with any shells just under it, and the rest is frozen. It isn't extrapolated to a complete basis.", "thermal_terms": "An ideal gas at 1 bar, of rigid rotors with PBE0-D3(BJ)'s unscaled harmonic vibrations. The entropy of modes under about 100 cm⁻¹ is damped by Grimme's formula. Only one conformer counts, so entropies and free energies of floppy molecules are rough. All the methods share these terms, and the spin–orbit shift.", "charges_and_bond_orders": "Intrinsic charges and spin populations come from the DFT code's own form of intrinsic atomic orbitals, and bond orders are Wiberg–Mayer indices in similar orbitals.", "spin_orbit_coupling": "Its shift is that of self-consistent two-component PBE0, in a triple-zeta basis with spin–orbit core potentials on heavy atoms. A light degenerate radical has its first-order lowering instead, and a free F, Cl or Br atom has its hydride's shift plus that lowering (an atom's from the DFT code's built-in PBE atom)."}, "check_against_measurements": "On 25 measured binding enthalpies of neutral ligands (mostly CO on transition metals, and amines and ethers on group 13), ωB97M-V is off by a mean of 13 kJ/mol (12%), and misses the marks that were set beforehand. Its changes between like molecules are 52% off, and 23 of the 27 clear ones have the right sign. The other methods' mean errors are PBE0-D3(BJ) 14% (a miss), r²SCAN-D4 17% (a miss), ωB97M(2) 27% (a miss), CCSD(T) 9.9% on 18. CCSD(T)'s leaves out 2 cases with a free Cu atom or opposed spins, withheld by a rule made after this check showed that such values can be far off.", "check_of_the_search": "Of 139 random reactions that were searched again, with 2.5 times the effort and other random starts, 0 of 263 species and 2 of 32 saddles came out over 4 kJ/mol lower. The largest fall in a barrier was 41 kJ/mol (13%). The reaction enthalpies moved by a mean of 0.1 kJ/mol (0.04%). That leaves out 1 whose repeat hadn't ended.", "products_less_reactants": {"enthalpy_at_298_K_kJ_per_mol": {"ωB97M-V": 126.5, "PBE0-D3(BJ)": 141.2, "r²SCAN-D4": 145.4, "ωB97M(2)": 137.4, "CCSD(T)": 123.4}, "agreement": "The 5 values agree on its sign. They span 22 kJ/mol, or 17% of ωB97M-V's.", "its_parts_kJ_per_mol": {"ωB97M-V electronic energy": 132.6, "spin–orbit shift": 0.0, "PBE0-D3(BJ) zero-point energy": -8.4, "heating to 298 K": 2.4}, "PBE0-D3(BJ)_entropy_at_298_K_J_per_mol_K": 163, "ωB97M-V_Gibbs_energy_at_1_bar_kJ_per_mol": {"298 K": 78, "500 K": 44, "700 K": 10}, "D3(BJ)_dispersion's_part_of_PBE0's_value_kJ_per_mol": 9.9}, "the_broken_bond_in_PBE0-D3(BJ)": {"ligand": "CO", "distances_Å": {"Ru–C": 1.934}, "bond_order": 0.8, "relaxed_force_constant_N_per_m": 241, "ligand's_intrinsic_charge_e": -0.18, "ligand's_Bader_charge_e": -0.21, "electronic_energy_to_part_the_unrelaxed_fragments_kJ_per_mol": 189, "their_relaxation_afterwards_kJ_per_mol": {"the rest": -40, "the ligand": -2}}, "ceilings_on_the_rate": {"method": "A rough ceiling, as no path was searched: the equilibrium constant, times the rate at which the two products would rejoin if every collision of hard spheres 5 Å across did so, and at most kT/h. A barrier to rejoining, a change of spin or the need to line up makes the real rate lower, perhaps by powers of ten. It's the forward rate alone, in the high-pressure limit, so a small molecule at a reactor's pressure can be far slower, and a surface far faster. The rates aren't checked against measurements, and an error of 10 kJ/mol changes one 8-fold at 300 °C. The methods share their entropies, whose error can be tenfold too, and isn't in the spread.", "200 °C": {"log10_of_the_rate_per_s": {"ωB97M-V": 4.6, "PBE0-D3(BJ)": 2.9, "r²SCAN-D4": 2.5, "ωB97M(2)": 3.4, "CCSD(T)": 4.9}, "spread_across_methods_in_powers_of_ten": 2.4, "in_ωB97M-V": {"set_by": "the products' parting", "ΔH_kJ_per_mol": 125, "log10_of_the_prefactor_of_exp(−ΔH/RT)_per_s": 18.4}}, "300 °C": {"log10_of_the_rate_per_s": {"ωB97M-V": 7.0, "PBE0-D3(BJ)": 5.6, "r²SCAN-D4": 5.3, "ωB97M(2)": 6.0, "CCSD(T)": 7.3}, "spread_across_methods_in_powers_of_ten": 2.0, "in_ωB97M-V": {"set_by": "the products' parting", "ΔH_kJ_per_mol": 124, "log10_of_the_prefactor_of_exp(−ΔH/RT)_per_s": 18.3}}, "400 °C": {"log10_of_the_rate_per_s": {"ωB97M-V": 8.7, "PBE0-D3(BJ)": 7.5, "r²SCAN-D4": 7.2, "ωB97M(2)": 7.8, "CCSD(T)": 8.9}, "spread_across_methods_in_powers_of_ten": 1.7, "in_ωB97M-V": {"set_by": "the products' parting", "ΔH_kJ_per_mol": 123, "log10_of_the_prefactor_of_exp(−ΔH/RT)_per_s": 18.2}}}, "species": [{"species": "Ru(CO)4(CNMe)", "name": "tetracarbonyl(methyl isocyanide)ruthenium", "formula": "C6H3NO4Ru", "spin": "singlet", "spins_tried": ["singlet", "triplet"], "starts_relaxed": {"by the learned potential": 38, "by DFT, until clearly higher": 5}, "in_PBE0-D3(BJ)": {"bonds_to_the_centre": [{"ligand": "CO", "count": 4, "distances_Å": {"Ru–C": 1.934}, "bond_order": 0.8, "relaxed_force_constant_N_per_m": 241, "ligand's_intrinsic_charge_e": -0.18}, {"ligand": "CNMe", "count": 1, "distances_Å": {"Ru–C": 1.992}, "bond_order": 0.66, "relaxed_force_constant_N_per_m": 226, "ligand's_intrinsic_charge_e": 0.09}], "angles_degrees": {"C–Ru–C": [89, 91, 120, 180]}, "centre's_charge_e": {"intrinsic": 0.53, "Bader": 0.73}, "dipole_moment_D": 5.84, "highest_filled_level_eV": -6.37, "orbital_gap_eV": 5.63, "zero_point_energy_kJ_per_mol": 212.1, "entropy_at_298_K_J_per_mol_K": 498, "strongest_harmonic_infrared_bands_[cm⁻¹,km/mol]": [[611, 209], [2075, 2827], [2105, 310], [2164, 829], [2323, 582]], "atoms_Å": "Ru 0.000 0.000 0.000; C 1.893 0.328 0.227; O 3.011 0.512 0.362; C -0.709 -0.396 -1.756; O -1.125 -0.638 -2.790; C -1.166 -0.031 1.543; O -1.852 -0.058 2.455; C -0.329 1.879 -0.254; O -0.524 2.989 -0.403; C 0.341 -1.945 0.262; N 0.539 -3.076 0.415; C 0.779 -4.449 0.600; H 0.337 -4.777 1.541; H 1.853 -4.635 0.625; H 0.336 -5.015 -0.220"}}, {"species": "Ru(CO)3(CNMe)", "name": "tricarbonyl(methyl isocyanide)ruthenium", "formula": "C5H3NO3Ru", "spin": "singlet", "spins_tried": ["singlet", "triplet"], "starts_relaxed": {"by the learned potential": 38, "by DFT, until clearly higher": 2}, "in_PBE0-D3(BJ)": {"bonds_to_the_centre": [{"ligand": "CO", "count": 2, "distances_Å": {"Ru–C": 1.897}, "bond_order": 0.98, "relaxed_force_constant_N_per_m": 262, "ligand's_intrinsic_charge_e": -0.14}, {"ligand": "CO", "count": 1, "distances_Å": {"Ru–C": 1.911}, "bond_order": 0.92, "relaxed_force_constant_N_per_m": 259, "ligand's_intrinsic_charge_e": -0.06}, {"ligand": "CNMe", "count": 1, "distances_Å": {"Ru–C": 1.997}, "bond_order": 0.66, "relaxed_force_constant_N_per_m": 195, "ligand's_intrinsic_charge_e": 0.1}], "angles_degrees": {"C–Ru–C": [91, 92, 139, 172]}, "centre's_charge_e": {"intrinsic": 0.23, "Bader": 0.61}, "dipole_moment_D": 6.5, "highest_filled_level_eV": -6.14, "orbital_gap_eV": 3.86, "zero_point_energy_kJ_per_mol": 190.3, "entropy_at_298_K_J_per_mol_K": 463, "strongest_harmonic_infrared_bands_[cm⁻¹,km/mol]": [[605, 107], [2047, 1948], [2079, 684], [2138, 1159], [2301, 557]], "atoms_Å": "Ru 0.000 0.000 0.000; C -1.471 1.198 0.011; O -2.236 2.040 -0.124; C 0.750 0.839 1.545; O 1.185 1.290 2.496; C 1.712 -0.144 -0.807; O 2.692 -0.036 -1.389; C -0.835 -1.089 -1.451; N -1.328 -1.753 -2.265; C -1.928 -2.552 -3.255; H -1.265 -2.630 -4.117; H -2.116 -3.549 -2.858; H -2.873 -2.107 -3.566"}}, {"species": "CO", "name": "carbon monoxide", "formula": "CO", "smiles": "[C-]#[O+]", "spin": "singlet"}], "run_times": ["search over shapes, conformers and spins, with the learned potential OrbMol-v2, 3 runs (2 to 15 atoms): 11 to 76 s each on 4 vCPUs (Intel Xeon).", "PBE0-D3(BJ) relaxations and vibrations, in the DFT code, 2 runs (13 to 15 atoms): 353 to 600 s each on 8 vCPUs (AMD EPYC).", "single points in four functionals, with PBE0's charges and bond orders, in the DFT code, 2 runs (13 to 15 atoms): 171 to 183 s each on 8 vCPUs (AMD EPYC).", "PBE0-D3(BJ) relaxations and vibrations, in the DFT code (2 atoms): 6 s on 4 vCPUs (AMD EPYC).", "single points in four functionals, with PBE0's charges and bond orders, in the DFT code (2 atoms): 9 s on 4 vCPUs (AMD EPYC).", "PBE0 single points without and with spin–orbit coupling, in the DFT code (15 atoms): 14 s on 8 vCPUs (AMD EPYC).", "CCSD(T) in a triple-zeta basis, and MP2 in a quadruple-zeta one, in the DFT code (15 atoms): 462 s on 32 vCPUs (AMD EPYC).", "PBE0 single points without and with spin–orbit coupling, in the DFT code, 2 runs (2 to 13 atoms): 3 to 29 s each on 4 vCPUs (AMD EPYC).", "CCSD(T) in a triple-zeta basis, and MP2 in a quadruple-zeta one, in the DFT code (13 atoms): 383 s on 16 vCPUs (AMD EPYC).", "CCSD(T) in a triple-zeta basis, and MP2 in a quadruple-zeta one, in the DFT code (2 atoms): 3 s on 4 vCPUs (AMD EPYC).", "PBE0-D3(BJ) single points of the two unrelaxed fragments, in the DFT code (13 atoms): 40 s on 4 vCPUs (AMD EPYC)."]}